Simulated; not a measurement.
{"formula": "Ga4As3P", "space_group": "P-43m", "property": "effective masses", "method": {"name": "r²SCAN without spin–orbit coupling or phonons, as the bare bands' conductivity masses, averaged over each edge's carriers at 300 K", "program": "The DFT code and BoltzTraP2 26.3.1", "known_error": "In our tests against HSE06 with spin–orbit coupling, r²SCAN's mean masses were 8% off for the electrons of 12 semiconductors and 13% off for the holes of nine, which were mostly too light."}, "notes": ["The distance to the next band is the least at one k-point, among the states within 0.1 eV of the edge.", "Spin–orbit coupling splits a degenerate valence top, and in our tests on nine cubic crystals made the holes' density-of-states mass 1.8 times lighter.", "The remaining notes are on the crystal's structure and ground state.", "The gap in r²SCAN is typically 20 to 30% too narrow, by our tests."], "values": {"electron_mass_mₑ": 0.08, "electron_density_of_states_mass_mₑ": 0.075, "effective_density_of_conduction_states_at_300_K_per_cm3": 5.2e+17, "conduction_bottom_at": "Γ", "distance_to_the_next_conduction_band_eV": 0.29, "hole_mass_mₑ": 0.38, "hole_density_of_states_mass_mₑ": 1.3, "effective_density_of_valence_states_at_300_K_per_cm3": 3.6e+19, "valence_top_at": "Γ", "distance_to_the_next_valence_band_eV": 0.0}, "measured": ["Measured on GaP0.25As0.75 (alloy, F-43m): electron mass 0.15 m_e (5.7e+18 carriers per cm³, 300 K, n-type, reflectivity and Faraday rotation)."], "structure": {"cell": {"a": 5.611}, "sites": [["Ga", "4e", 0.2457, 0.2457, 0.2457], ["As", "3c", 0, 0.5, 0.5], ["P", "1a", 0, 0, 0]], "relaxed_in": "r²SCAN", "starting_structure": "an ordered model of a disordered alloy, made by putting other elements into a structure from the Materials Project or the Crystallography Open Database and relaxing it with the learned potential PET-OMat"}, "ground_state": {"method": "r²SCAN", "program": "dft", "energy_above_hull_meV_per_atom": 5, "magnetic_order": "none"}, "notes_on_the_results": {"notes": ["Three bands meet at the valence top."]}, "run_times": {"this_property": ["r²SCAN single point with band energies, 3 runs (8 atoms, 54 k-points): from 6 s (bands at 1 k-point) to 18 s (bands at 105 k-points) on 4 vCPUs (AMD EPYC), summing to 32 s.", "r²SCAN single point with band energies, 4 runs (8 atoms, 54 k-points): from 8 s (bands at 199 k-points) to 11 s (bands at 320 k-points) on 16 vCPUs (AMD EPYC), summing to 37 s.", "BoltzTraP2, band interpolation and Boltzmann transport (8 atoms, 7 bands, 548 irreducible k-points): 20 s on 4 vCPUs (Intel Xeon).", "Together these used 13 vCPU-minutes."]}}